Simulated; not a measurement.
{"formula": "Mg14ZnNiO16", "space_group": "Pmmm", "property": "phonon spectrum", "method": {"name": "harmonic phonons by finite displacements in r²SCAN+U", "program": "The DFT code for the forces and phonopy 4.13 for the interpolation, with our own scripts for the force constants and sums", "known_error": "In our tests of r²SCAN on magnetic insulators, mostly with a U, the highest optical frequency at Γ, without any longitudinal shift, was typically 1% from the measured one and at worst 35% (17 crystals), and the entropy, which lacks the spins' part, up to 22% too low (4)."}, "notes": ["The force constants are from frozen waves at 12 distinct wavevectors, on a superlattice that is at least 16 Å across.", "The LO–TO splitting is from Born charges and ε∞ found by perturbation theory with PBEsol+U, on the crystal as relaxed in PBEsol+U, with a U of 6.2 eV on Ni, so the longitudinal modes and the highest frequency are less sure than the rest.", "The optical frequencies at Γ are without the shift of the longitudinal modes.", "The sums over the modes are given whether or not the crystal survives to each temperature, and leave out anharmonicity, thermal expansion and the spins' part.", "But for a few atoms, the crystal's cell is nearly 16 copies of a smaller one.", "The smaller cell's bands and phonon branches are folded into this one's zone, so a gap may be direct, or a state or mode lie at Γ, only by that folding.", "An instability between the calculated wavevectors could be missed, as could a weak one to a uniform strain.", "The Debye temperature is that of a Debye spectrum with the same mean frequency, and can lie far from the usual one, which rests on the sound waves.", "The dispersion's lines are in the reciprocal axes of the conventional cell, and run from Γ up to the wave that doubles the primitive cell. A point with * is interpolated, which is least sure for the lowest branches, and can make a real mode imaginary. At ζ = 0 the longitudinal modes have their shift for that direction. Only the lowest and the highest modes are listed, and … stands for the rest.", "Wavevectors q are in the reciprocal axes of the conventional cell.", "The remaining notes are on the crystal's structure and ground state.", "In our tests on oxides of divalent Mn or Ni, the gap in r²SCAN with a U was mostly too narrow, by up to 1.8 eV.", "r²SCAN+U can choose the wrong magnetic order, or give one to a crystal that really has none."], "values": {"has_imaginary_modes": false, "highest_frequency_cm-1": 691, "optical_frequencies_at_gamma_cm-1": [159, 165, 170, 185, 212, 214, 214, 214, 215, 215, 245, 253, 259, 263, 264, 267, 287, 287, 287, 295, 313, 316, 317, 323, 325, 327, 330, 334, 337, 341, 344, 344, 345, 361, 363, 369, 370, 376, 376, 377, 377, 379, 391, 393, 397, 398, 402, 412, 413, 414, 414, 416, 417, 419, 420, 420, 420, 421, 422, 423, 436, 441, 443, 443, 447, 447, 448, 450, 450, 452, 453, 456, 456, 461, 492, 494, 496, 497, 500, 500, 501, 502, 545, 548, 548, 566, 578, 587, 596, 606, 614, 626, 629], "highest_longitudinal_frequency_at_gamma_cm-1": 687, "frequencies_at_zone_boundary_cm-1": {"q = (0, 1/2, 0)": [108, 108, 119, 119, 151, 172, 174, 180, 190, 222, 225, 226, 229, 243, 247, 254, 257, 261, 273, 274, 275, 292, 293, 300, 304, 310, 316, 318, 321, 325, 325, 340, 342, 357, 362, 362, 363, 366, 375, 380, 382, 387, 387, 395, 396, 398, 400, 402, 403, 404, 405, 406, 408, 409, 410, 412, 413, 413, 420, 422, 428, 428, 430, 433, 434, 436, 439, 439, 443, 447, 454, 454, 456, 458, 463, 463, 477, 486, 489, 491, 520, 525, 527, 527, 529, 538, 540, 540, 545, 570, 595, 624, 626, 627, 668, 691], "q = (0, 0, 1/2)": [109, 111, 114, 115, 157, 163, 184, 188, 197, 211, 212, 214, 240, 245, 253, 256, 261, 262, 263, 272, 283, 286, 304, 307, 307, 307, 312, 313, 314, 315, 339, 342, 350, 351, 353, 356, 364, 364, 380, 382, 384, 385, 391, 394, 396, 397, 399, 400, 403, 405, 407, 407, 408, 409, 409, 411, 414, 418, 421, 425, 425, 426, 430, 431, 435, 438, 438, 439, 442, 448, 448, 455, 459, 461, 462, 463, 481, 483, 488, 488, 526, 527, 527, 528, 532, 533, 535, 535, 560, 560, 610, 613, 624, 626, 674, 677], "q = (0, 1/2, 1/2)": [133, 135, 137, 137, 139, 152, 175, 177, 200, 202, 221, 226, 227, 247, 256, 264, 266, 271, 287, 287, 288, 289, 293, 293, 294, 294, 299, 299, 305, 306, 310, 310, 354, 356, 359, 362, 372, 378, 379, 385, 386, 387, 400, 400, 400, 402, 403, 403, 403, 408, 410, 410, 410, 411, 411, 411, 411, 417, 418, 419, 422, 425, 426, 427, 430, 432, 436, 438, 442, 444, 450, 452, 452, 453, 455, 455, 492, 493, 493, 496, 512, 516, 525, 526, 543, 546, 546, 546, 561, 562, 564, 566, 669, 671, 672, 675], "q = (1/2, 0, 0)": [159, 159, 188, 198, 205, 214, 215, 221, 245, 261, 263, 263, 267, 267, 269, 270, 272, 273, 273, 278, 278, 295, 300, 314, 315, 315, 316, 317, 324, 326, 330, 336, 336, 340, 348, 360, 360, 361, 361, 362, 364, 364, 365, 366, 371, 371, 371, 372, 374, 377, 377, 379, 389, 390, 398, 400, 413, 415, 415, 416, 419, 420, 422, 423, 442, 448, 450, 455, 455, 456, 458, 458, 460, 462, 495, 495, 501, 501, 512, 513, 518, 551, 565, 570, 572, 572, 578, 583, 583, 585, 587, 590, 592, 595, 614, 625], "q = (1/2, 1/2, 0)": [161, 163, 186, 200, 211, 214, 225, 227, 247, 254, 257, 261, 267, 267, 270, 270, 272, 272, 275, 282, 282, 283, 283, 288, 290, 294, 300, 305, 317, 331, 340, 342, 358, 360, 361, 362, 364, 365, 366, 366, 366, 367, 370, 371, 382, 384, 386, 394, 396, 397, 398, 400, 401, 402, 403, 408, 408, 411, 412, 412, 412, 413, 420, 422, 429, 429, 430, 432, 437, 438, 449, 477, 478, 479, 484, 486, 487, 488, 490, 492, 520, 526, 528, 537, 575, 575, 586, 593, 594, 595, 595, 599, 600, 624, 624, 628], "q = (1/2, 1/2, 1/2)": [161, 164, 185, 197, 201, 217, 237, 238, 240, 240, 245, 248, 249, 252, 256, 257, 272, 275, 276, 278, 279, 280, 294, 294, 306, 306, 307, 309, 327, 328, 331, 332, 345, 377, 382, 382, 382, 386, 386, 387, 388, 389, 390, 390, 390, 391, 392, 392, 392, 393, 395, 396, 397, 399, 399, 399, 400, 403, 403, 405, 414, 414, 416, 417, 429, 429, 432, 436, 438, 439, 440, 441, 462, 464, 465, 467, 470, 470, 485, 486, 544, 546, 547, 548, 548, 548, 553, 555, 600, 606, 618, 624, 625, 626, 630, 630], "q = (1/2, 0, 1/2)": [162, 164, 184, 198, 201, 213, 235, 241, 247, 253, 256, 256, 263, 263, 266, 269, 272, 272, 280, 280, 281, 283, 291, 292, 296, 296, 299, 300, 326, 333, 333, 343, 345, 355, 356, 361, 363, 365, 367, 368, 369, 371, 371, 372, 372, 377, 387, 390, 397, 397, 401, 402, 402, 404, 404, 405, 405, 407, 409, 410, 411, 413, 416, 417, 429, 430, 432, 433, 461, 463, 465, 466, 474, 476, 483, 485, 486, 486, 490, 490, 527, 528, 528, 529, 574, 578, 582, 585, 592, 593, 594, 598, 617, 619, 623, 626]}, "dispersion_cm-1": {"(ζ, 0, 0)": {"ζ = 0": [0, 0, 0, 160, 165, 170, 185, 212, 214, 214, 214, 215, 215, 245, 254, 259, 263, "…", 606, 613, 626, 629, 676], "ζ = 1/4": [112, 113, 159, 173, 180, 183, 209, 210, 215, 238, 242, 250, 254, 255, 262, "…", 612, 618, 624, 625, 674], "ζ = 1/2": [159, 159, 188, 198, 205, 214, 215, 221, 245, 261, 263, 263, 267, 267, 269, "…", 590, 592, 595, 614, 625]}, "(0, ζ, 0)": {"ζ = 0": [0, 0, 0, 159, 166, 170, 185, 212, 214, 214, 215, 215, 215, 245, 253, 259, 263, "…", 604, 613, 626, 629, 687], "ζ = 1/4*": [59, 59, 86, 153, 155, 168, 174, 195, 213, 218, 218, 225, 227, 236, 257, 259, "…", 613, 621, 627, 653, 689], "ζ = 1/2": [108, 108, 119, 119, 151, 172, 174, 180, 190, 222, 225, 226, 229, 243, 247, 254, "…", 624, 626, 627, 668, 691]}, "(0, 0, ζ)": {"ζ = 0": [0, 0, 0, 159, 165, 170, 185, 212, 214, 214, 214, 215, 215, 245, 253, 260, 263, "…", 606, 613, 626, 629, 677], "ζ = 1/4*": [59, 59, 86, 149, 152, 175, 182, 195, 205, 213, 215, 226, 230, 247, 253, "…", 609, 612, 629, 655, 679], "ζ = 1/2": [109, 111, 114, 115, 157, 163, 184, 188, 197, 211, 212, 214, 240, 245, 253, "…", 613, 624, 626, 674, 677]}}, "density_of_states": {"bin_width_cm-1": 40, "percent_of_modes": [0, 0, 1, 2, 4, 5, 8, 10, 6, 15, 20, 9, 4, 6, 5, 3, 2, 0]}, "mean_frequency_cm-1": 388, "mean_frequency_by_element_cm-1": {"Mg": 349, "Zn": 188, "Ni": 232, "O": 444}, "debye_temperature_of_the_mean_frequency_K": 745, "widest_gap_cm-1": 0, "zero_point_energy_meV_per_atom": 72.2, "vibrational_free_energy_meV_per_atom": {"50 K": 72, "100 K": 72, "200 K": 67, "298 K": 56, "600 K": -14, "1000 K": -162}, "vibrational_entropy_J_per_K_mol_atoms": {"50 K": 0.2, "100 K": 1.6, "200 K": 7.8, "298 K": 14.3, "600 K": 29.1, "1000 K": 41.3}, "isochoric_heat_capacity_J_per_K_mol_atoms": {"50 K": 0.6, "100 K": 4.5, "200 K": 13.7, "298 K": 18.6, "600 K": 23.1, "1000 K": 24.2}, "isochoric_specific_heat_at_298_K_J_per_g_K": 0.826, "mean_on_site_force_constant_N_per_m": {"Mg": 190, "Zn": 158, "Ni": 211, "O": 196}, "rms_displacement_along_one_axis_at_298_K_Å": {"Mg": 0.063, "Zn": 0.066, "Ni": 0.058, "O": 0.063}, "rms_displacement_along_one_axis_at_0_K_Å": {"Mg": 0.047, "Zn": 0.039, "Ni": 0.037, "O": 0.051}, "rms_displacement_by_axis_at_298_K_Å": {"Mg": {"a": 0.063, "b": 0.063, "c": 0.063}, "Zn": {"a": 0.064, "b": 0.067, "c": 0.066}, "Ni": {"a": 0.058, "b": 0.059, "c": 0.057}, "O": {"a": 0.063, "b": 0.063, "c": 0.063}}}, "structure": {"cell": {"a": 4.207, "b": 8.412, "c": 8.417}, "sites": [["Mg", "1a", 0, 0, 0], ["Mg", "1c", 0, 0, 0.5], ["Mg", "2o", 0.5, 0.2503, 0], ["Mg", "2p", 0.5, 0.2512, 0.5], ["Mg", "2s", 0.5, 0, 0.2501], ["Mg", "2t", 0.5, 0.5, 0.2511], ["Mg", "4u", 0, 0.2508, 0.2505], ["Zn", "1e", 0, 0.5, 0], ["Ni", "1g", 0, 0.5, 0.5], ["O", "1b", 0.5, 0, 0], ["O", "1d", 0.5, 0, 0.5], ["O", "1f", 0.5, 0.5, 0], ["O", "1h", 0.5, 0.5, 0.5], ["O", "2m", 0, 0.2473, 0], ["O", "2n", 0, 0.2487, 0.5], ["O", "2q", 0, 0, 0.2503], ["O", "2r", 0, 0.5, 0.2519], ["O", "4v", 0.5, 0.2508, 0.25]], "relaxed_in": "r²SCAN+U (U = 2.4 eV on Ni)", "starting_structure": "a calculated one from the Materials Project"}, "ground_state": {"method": "r²SCAN+U", "program": "dft", "energy_above_hull_meV_per_atom": 6, "magnetic_order": "antiferromagnetic"}, "notes_on_the_results": {"notes": ["The zone's boundary is listed only where a wave doubles the cell. The softest mode there has 30% of its kinetic energy on Zn, 29% on Mg, 24% on O and 16% on Ni, and moves the atoms mostly along a. Zn moves furthest.", "The spectrum has no gap wider than 6 cm⁻¹.", "The forces are those of its calculated antiferromagnetic order at 0 K."]}, "run_times": {"this_property": ["r²SCAN+U single point, 203 runs (spin-polarised): from 23 s (64 atoms, 16 k-points) to 4.0 min (256 atoms, 4 k-points) on 16 vCPUs, summing to 5.3 h.", "PBEsol+U single point, 2 runs (64 atoms, spin-polarised): 13 s (3×3×3 k-mesh) and 30 s (90 k-points) on 16 vCPUs (AMD EPYC).", "PBEsol+U relaxation (64 atoms, 3×3×3 k-mesh, spin-polarised, 6 steps): 28 s on 16 vCPUs (AMD EPYC).", "PBEsol+U single point with band energies, 2 runs (64 atoms, 90 k-points, spin-polarised): 35 s (bands at 5 k-points) and 80 s (bands at 50 k-points) on 16 vCPUs (AMD EPYC).", "PBEsol+U DFPT permittivity and Born charges with their ground state (64 atoms, 3×3×3 k-mesh, further k-points of its own for the field's response, spin-polarised): 2.2 min on 16 vCPUs (Intel Xeon).", "phonopy, phonon spectrum and thermal properties from given force constants (32 atoms): 8 s on 4 vCPUs (AMD EPYC).", "phonopy, phonon density of states from given force constants (32 atoms): 4 s on 4 vCPUs (AMD EPYC).", "phonopy, phonon dispersion from given force constants (32 atoms): 3 s on 4 vCPUs (AMD EPYC).", "Together these used 86 vCPU-hours."]}}